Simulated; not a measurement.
{"formula": "Cr2AgAu9", "space_group": "P4/mmm", "property": "orbital make-up of the electronic states", "method": {"name": "r²SCAN, with Löwdin's projections of the states", "program": "our DFT code", "known_error": "In our tests on 61 crystals, our DFT code and VASP agreed within 0.05 eV on a centre and 1 point on a share nine times in ten, but another choice of orbitals often changes a share by 10 to 60% of itself, and typically moves a centre by 0.1 eV, or by 0.3 for an early metal's d and 0.7 for a metal's p."}, "notes": ["Our DFT code projects the states on free atoms' orbitals, made orthogonal by Löwdin's method, and our own script averages over energy, so counts and shares are approximate.", "A shell's centre is the mean energy of the middle 80% of its filled states, over all its element's atoms, and its marks are the means around their 10% and 90% points. Its count includes its share of the bonds, so a formally empty shell has one too.", "Energies are from the Fermi level, and states are counted down to −12 eV, or −17 for Cr 3d. A shell may have gaps between its marks, so its centre is a mean and needn't be a level. Weight in a distant band can pull a mark far out, and the centre too.", "Densities of states are of both spins, and are converged to about 5%, except beside narrow peaks and in dips. Those at the Fermi level are averaged over about 0.1 eV, so beside a steep edge they take in its tail.", "These states are calculated without spin–orbit coupling, which would split Au 5d.", "The remaining notes are on the crystal's structure and ground state.", "r²SCAN puts the magnetic metals Cr, Fe and Co too low in energy beside many of their compounds, so one that has been made can seem unstable, most of all where that element is among its competing phases.", "r²SCAN can give a metal moments that are too large, or that the real one lacks, and can choose the wrong order."], "caution": "Some of these results are doubtful; see the notes after them.", "structure": {"cell": {"a": 4.1, "c": 12.266}, "sites": [["Cr", "2g", 0, 0, 0.3336], ["Ag", "1a", 0, 0, 0], ["Au", "1c", 0.5, 0.5, 0], ["Au", "2e", 0, 0.5, 0.5], ["Au", "2h", 0.5, 0.5, 0.3345], ["Au", "4i", 0, 0.5, 0.1699]], "relaxed_in": "r²SCAN", "starting_structure": "a calculated one from the Alexandria database"}, "values": {"filled_shells": {"Cr 3d": {"electrons_per_atom": 5.0, "centre_eV": -1.47, "lower_mark_eV": -4.8, "upper_mark_eV": -0.6}, "Ag 4d": {"electrons_per_atom": 9.9, "centre_eV": -4.57, "lower_mark_eV": -6.3, "upper_mark_eV": -2.9}, "Au 5d": {"electrons_per_atom": 9.7, "centre_eV": -4.53, "lower_mark_eV": -6.4, "upper_mark_eV": -2.5}}, "states_at_the_fermi_level_per_eV_per_atom": 0.28, "mean_states_per_eV_per_atom_in_ranges_from_the_fermi_level": {"−1.5 to 0 eV": 0.67, "−0.3 to 0 eV": 0.33, "0 to 0.3 eV": 0.27, "0 to 1.5 eV": 0.31}, "shares_at_the_fermi_level_percent": {"Au 5d": 24, "Cr 3d": 14, "Ag 4d": 1, "the rest": 61}, "states_at_the_fermi_level_per_eV_per_atom_of_its_element": {"Cr 3d": 0.25, "Ag 4d": 0.022, "Au 5d": 0.092}}, "ground_state": {"method": "r²SCAN", "program": "our DFT code", "energy_above_hull_meV_per_atom": 18, "magnetic_order": "ferromagnetic"}, "notes_on_the_results": {"notes": ["Within 1.5 eV of the Fermi level the density of states, per eV and atom and averaged over about 0.1 eV, is highest (1.58) at −1.05 eV. It stays above half of that from −1.23 to −0.78 eV. Within 1.5 eV of the Fermi level it is lowest (0.24) at −1.40 eV.", "The rest of the states lies in shells that aren't named, such as most elements' outer s, or in no orbital, as between the atoms. At the Fermi level it is so large that the named shells are a poor description. Most metals' empty p shells aren't projected on, so their neighbours' counts and shares take in part of that weight."]}, "run_times": {"this_property": ["Our DFT code, r²SCAN single point with density of states (12 atoms, 243 k-points, 1,536-point k-mesh for the density of states, spin-polarised): 35 s on 16 vCPUs (AMD EPYC)."]}}